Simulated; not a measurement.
{"formula": "BaMg5In2", "space_group": "Immm", "property": "Bader charges", "method": {"name": "r²SCAN, with Bader's analysis of the density", "program": "our DFT code", "known_error": "In our tests on over 100 crystals, our DFT code's and VASP's mean charges of an element differed by 0.01 e in the median, and by about 0.3 e at most, in perchlorates, where our DFT code's match a calculation with all the electrons."}, "notes": ["Sites are numbered by element in the order of the structure's list, and are given only where an element's atoms differ by 0.05 e or more.", "A Bader charge is not an oxidation state: in a salt it's usually smaller, and in an alloy it also counts how the atoms share the space.", "Our own script averages the atoms' charges, and gives any maximum of the density on a bond between two like atoms of a non-metal or metalloid to those atoms.", "Electrons between the atoms, as in an electride, count as an atom's unless the density has a maximum there."], "values": {"mean_charges_e": {"Ba": 1.19, "Mg": 1.01, "In": -3.11}, "charges_of_unlike_sites_e": {"Mg1": 1.08, "Mg2": 0.99}, "mean_basin_volumes_Å3": {"Ba": 31.7, "Mg": 14.5, "In": 59.0}}, "structure": {"cell": {"a": 4.661, "b": 8.494, "c": 11.216}, "sites": [["Ba", "2a", 0, 0, 0], ["Mg", "2d", 0.5, 0, 0.5], ["Mg", "8l", 0, 0.1809, 0.3504], ["In", "4j", 0.5, 0, 0.2452]], "relaxed_in": "r²SCAN", "starting_structure": "a calculated one from the Alexandria database"}, "ground_state": {"method": "r²SCAN", "program": "our DFT code", "energy_above_hull_meV_per_atom": 12, "magnetic_order": "none"}, "run_times": {"this_property": ["Our DFT code, r²SCAN single point with Bader charges (8 atoms, 432 k-points): 29 s on 4 vCPUs (AMD EPYC)."]}}